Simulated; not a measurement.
{"formula": "In3Se4", "space_group": "R-3m", "property": "orbital make-up of the electronic states", "method": {"name": "r²SCAN+rVV10, with Löwdin's projections of the states", "program": "our DFT code", "known_error": "In our tests on 61 crystals, our DFT code and VASP agreed within 0.05 eV on a centre and 1 point on a share nine times in ten, but another choice of orbitals often changes a share by 10 to 60% of itself, and typically moves a centre by 0.1 eV, or by 0.3 for an early metal's d and 0.7 for a metal's p."}, "notes": ["Our DFT code projects the states on free atoms' orbitals, made orthogonal by Löwdin's method, and our own script averages over energy, so counts and shares are approximate.", "A shell's centre is the mean energy of the middle 80% of its filled states, over all its element's atoms, and its marks are the means around their 10% and 90% points. Its count includes its share of the bonds, so a formally empty shell has one too.", "Energies are from the Fermi level, and states are counted down to −17 eV. A shell may have gaps between its marks, so its centre is a mean and needn't be a level. Weight in a distant band can pull a mark far out, and the centre too.", "Densities of states are of both spins, and are converged to about 5%, except beside narrow peaks and in dips. Those at the Fermi level are averaged over about 0.1 eV, so beside a steep edge they take in its tail.", "The rest of the states lies in shells that aren't named, such as most elements' outer s, or in no orbital, as between the atoms.", "These states are calculated without spin–orbit coupling, which would split In 5p and Se 4p."], "values": {"filled_shells": {"In 5s": {"electrons_per_atom": 1.1, "centre_eV": -5.97, "lower_mark_eV": -10.9, "upper_mark_eV": -1.6}, "In 5p": {"electrons_per_atom": 1.5, "centre_eV": null, "lower_mark_eV": null, "upper_mark_eV": -2.2}, "Se 4p": {"electrons_per_atom": 4.5, "centre_eV": -3.48, "lower_mark_eV": -6.4, "upper_mark_eV": -1.8}}, "states_at_the_fermi_level_per_eV_per_atom": 0.14, "mean_states_per_eV_per_atom_in_ranges_from_the_fermi_level": {"−1.5 to 0 eV": 0.11, "−0.3 to 0 eV": 0.13, "0 to 0.3 eV": 0.2, "0 to 1.5 eV": 0.3}, "shares_at_the_fermi_level_percent": {"In 5s": 39, "Se 4p": 38, "In 5p": 18, "the rest": 5}, "states_at_the_fermi_level_per_eV_per_atom_of_its_element": {"In 5s": 0.13, "In 5p": 0.058, "Se 4p": 0.092}}, "structure": {"cell": {"a": 3.997, "c": 38.235}, "sites": [["In", "3a", 0, 0, 0], ["In", "6c", 0, 0, 0.4264], ["Se", "6c", 0, 0, 0.1271], ["Se", "6c", 0, 0, 0.2906]], "relaxed_in": "r²SCAN+rVV10", "starting_structure": "a calculated one from the Materials Cloud three-dimensional crystals database, as copied in the data set Massive Atomic Diversity"}, "ground_state": {"method": "r²SCAN+rVV10", "program": "our DFT code", "energy_above_hull_meV_per_atom": 11, "magnetic_order": "none"}, "notes_on_the_results": {"notes": ["Part of In 5p lies far down, among the s bands, which pull its lower mark down to −14.1 eV, and can pull its centre too, which comes out at −6.34 eV, so neither is given as a value.", "Within 1.5 eV of the Fermi level the density of states, per eV and atom and averaged over about 0.1 eV, is highest (0.50) at +0.85 eV. It stays above half of that from +0.23 to +1.08 eV. Within 1.5 eV of the Fermi level it is lowest (0.061) at −1.25 eV."]}, "run_times": {"this_property": ["Our DFT code, r²SCAN+rVV10 single point with density of states (7 atoms, 10×10×10 k-mesh, 19×19×19 k-mesh for the density of states): 44 s on 16 vCPUs (AMD EPYC)."]}}